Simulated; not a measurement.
{"material": "amorphous SiO₂/largely crystalline HfO₂ with an oxide layer of 50% Al and 50% Mg", "family": "dipole layers between amorphous silica and largely crystalline hafnia", "design": {"dopant": "Al", "codopant": "Mg", "share": 50}, "added_cations_1e14_per_cm2": {"Al": 3.63, "Mg": 3.63}, "method": "Learned potentials made this structure. NEP89 quenched the two films, and PET-MAD relaxed them, and then, with every mass set to 25 u, melted the middle of the stack at 5000 K, held it at 3200 K for 4.5 ps, cooled it to 1400 K in 9 ps and then to 100 K, and relaxed it. r²SCAN at 500 eV (PAW, Γ point, dipole correction) then relaxed it for up to 12 steps, towards 0.12 eV/Å. Atoms tagged 0 stayed where the potentials put them, and those tagged 2 moved as one body. The undoped stacks' and crystalline oxides' values were calculated beforehand in the DFT code, with the same PAW files. A threshold shift is the vacuum step of a blank, which is the same stack with a layer of HfO₂, less this stack's.", "check_against_measurements": "This method missed its check: for six elements, differences between mean shifts were 0.32 V off, where 0.25 was allowed and predicting no change gives 0.44. That supports a large change's direction, and not its size. The other quantities are unchecked. Measured with Al alone, in other stacks: +40 mV for each 10¹⁴/cm² (Suarez-Segovia et al., IEEE Electron Device Letters), and +0.12 V for 0.56 nm of its oxide (Zheng et al., IEEE Transactions on Electron Devices, 2022).", "limits": "There is no silicon channel, gate metal or fixed charge, and the layer was put at the interface by hand. The potentials have no explicit long-range electrostatics. PET-MAD's energies favour large dipoles more than r²SCAN's do, so it probably exaggerates differences between layers. The slab's free faces can set its gap. The melt's height is fixed by an assumed volume for each oxide, which the added thickness mostly repeats.", "note": "This is one small glass. Its step scatters from glass to glass by 0.6 to 1.2 V, depending on the layer, so only the mean of many is a prediction. A state's shares are as the DFT code divides it among the atoms, and another division would give other shares.", "zero_of_the_shifts": "The blank only adds HfO₂ to HfO₂, which should shift nothing, yet its vacuum step lies 0.26 ± 0.05 V from that of the stack with no layer, for an unknown cause. So the zero of these shifts is unsure by about that much, and those from the blank were mostly more negative than the measured ones.", "threshold_shift_of_all_cells_V": {"mean": -0.264, "standard_error": 0.083, "cells": 128, "mean_from_the_stack_with_no_layer": 0.0}, "r2SCAN": {"vacuum_step_hafnia_less_silica_eV": 0.879, "slab_gap_eV": 2.843, "highest_filled_state_shares": {"O": 0.96, "Si": 0.0, "Hf": 0.04, "Mg": 0.0, "Al": 0.0}, "lowest_empty_state_shares": {"O": 0.6, "Si": 0.38, "Hf": 0.0, "Mg": 0.01, "Al": 0.01}, "threshold_shift_V": -2.524, "largest_force_left_eV_per_angstrom": 1.476, "dopants": {"Al": {"effective_coordination_number": 3.9, "oxygen_bond_angstrom": 1.758, "share_of_its_oxygens_on_Si": 0.67, "share_of_its_oxygens_on_Hf": 0.27}, "Mg": {"effective_coordination_number": 3.89, "oxygen_bond_angstrom": 2.018, "share_of_its_oxygens_on_Si": 0.53, "share_of_its_oxygens_on_Hf": 0.6}}, "Si_O_Si_bridges": 40, "oxygens_on_one_Si": 16, "O_O_bonds": 0}, "structure_from_the_learned_potentials": {"cell_angstrom": [10.5, 10.5, 28.0], "elements": "O Si Si O O Si Si O O Si O O Si O O O O O Si O O O O O O O O O Si O O Si O O O Si Si O O O Si O O O Si O O Si O O Si Si Si O Si O O O O Si O O Si Si Si O Si Si O O O O O O Hf O Hf Hf O O O O Hf Hf O Hf O O O O O O Hf Hf O O Hf Hf O O Hf O O Hf Hf O O O O Hf Hf O O Hf O O Hf O O O O O Hf O O Hf O Hf O Hf O O O O Hf O O O Hf O O O O Hf O O O Mg Mg Al O O Mg O O O O Al Mg Al Al O", "tags": "011101000001011010001111010101010000000011110111101000111001010111011001112211222121221112221211221122122221111211211122121212111222221211221121111111111111111111", "positions_angstrom": [[0.079, 10.281, 7.5], [8.744, 3.485, 11.154], [7.166, 5.723, 10.41], [1.367, 3.761, 9.656], [1.404, 2.57, 7.296], [6.903, 3.044, 8.95], [5.028, 10.358, 6.864], [2.867, 2.865, 5.186], [10.083, 4.404, 7.52], [9.795, 4.608, 5.908], [2.537, 8.238, 8.268], [8.321, 2.851, 9.697], [1.362, 2.436, 5.675], [8.398, 8.241, 11.454], [4.094, 0.565, 10.692], [9.0, 10.304, 5.341], [7.087, 7.128, 9.602], [5.268, 10.115, 8.444], [1.043, 3.939, 8.096], [8.203, 4.44, 5.557], [8.659, 9.167, 8.98], [6.246, 5.761, 11.76], [1.822, 1.367, 11.021], [0.483, 7.807, 12.556], [4.459, 1.349, 6.561], [10.409, 10.463, 12.093], [0.972, 0.906, 5.284], [4.787, 10.476, 14.058], [0.024, 10.211, 5.863], [1.804, 5.381, 11.604], [4.045, 9.175, 6.331], [3.346, 1.72, 11.664], [6.815, 3.069, 7.34], [0.403, 8.743, 5.341], [2.076, 5.134, 7.701], [9.358, 0.05, 8.552], [3.682, 5.298, 7.923], [0.218, 3.483, 5.148], [10.279, 6.094, 5.458], [7.656, 1.917, 5.222], [6.001, 0.9, 13.468], [7.591, 7.56, 13.957], [8.639, 5.106, 10.811], [3.616, 3.329, 11.124], [0.621, 7.326, 6.082], [3.645, 5.323, 9.563], [2.901, 1.955, 13.217], [5.454, 0.356, 9.867], [5.305, 1.886, 12.38], [2.228, 7.192, 5.871], [10.228, 4.692, 15.229], [4.264, 2.882, 6.032], [7.805, 0.562, 6.086], [8.265, 0.832, 7.631], [0.227, 1.268, 11.147], [5.974, 1.876, 9.552], [6.381, 4.476, 9.611], [6.435, 10.212, 6.082], [4.238, 3.925, 7.29], [3.865, 9.174, 13.647], [4.31, 6.599, 7.17], [10.42, 5.969, 14.228], [3.308, 7.849, 6.88], [2.565, 4.5, 10.543], [1.023, 8.355, 8.682], [10.028, 0.905, 9.707], [7.058, 3.302, 5.769], [7.627, 8.611, 10.127], [0.834, 8.878, 10.105], [5.545, 3.432, 5.153], [0.199, 7.421, 7.666], [10.096, 2.713, 11.59], [9.692, 7.34, 19.183], [4.397, 3.854, 19.072], [4.199, 3.717, 21.326], [0.317, 3.72, 22.801], [8.726, 8.931, 18.156], [8.763, 9.145, 13.195], [5.614, 5.472, 20.844], [3.085, 5.467, 21.038], [2.759, 0.216, 22.849], [4.188, 7.142, 19.214], [6.862, 1.966, 22.427], [10.493, 5.364, 18.661], [8.336, 5.467, 21.039], [6.863, 8.965, 22.427], [5.518, 7.549, 16.515], [4.174, 2.689, 16.09], [8.745, 4.087, 14.936], [8.008, 7.215, 22.85], [5.568, 3.72, 22.799], [5.612, 1.97, 20.841], [3.963, 6.639, 15.231], [1.614, 8.964, 22.428], [3.001, 9.465, 18.274], [9.355, 0.149, 19.237], [1.613, 5.466, 22.429], [4.2, 7.217, 21.328], [6.908, 2.189, 17.723], [10.237, 5.504, 16.654], [1.613, 1.966, 22.427], [0.318, 0.22, 22.8], [8.529, 7.58, 16.625], [9.45, 3.717, 21.327], [9.45, 7.218, 21.327], [0.317, 7.221, 22.803], [0.363, 1.971, 20.843], [6.92, 8.724, 18.676], [9.408, 1.389, 14.339], [7.082, 6.477, 15.908], [3.17, 5.438, 18.648], [3.086, 8.966, 21.039], [6.674, 4.94, 17.007], [10.207, 0.432, 15.839], [8.009, 0.216, 22.849], [10.124, 2.023, 17.093], [2.513, 2.481, 15.045], [5.663, 5.822, 14.44], [2.758, 7.214, 22.851], [3.085, 1.968, 21.038], [5.093, 10.314, 17.047], [8.335, 8.967, 21.039], [5.091, 8.668, 18.183], [2.759, 3.716, 22.852], [1.623, 6.837, 18.476], [9.449, 0.218, 21.326], [9.296, 3.782, 19.176], [8.809, 1.945, 18.453], [0.296, 9.131, 17.284], [4.198, 0.218, 21.326], [5.567, 0.221, 22.799], [0.364, 5.471, 20.844], [8.335, 1.968, 21.037], [5.567, 7.22, 22.802], [1.322, 8.69, 18.906], [0.364, 8.97, 20.843], [2.583, 6.127, 14.043], [7.239, 10.425, 13.066], [6.864, 5.466, 22.428], [5.614, 8.97, 20.844], [3.752, 5.38, 16.758], [8.396, 0.004, 16.808], [8.009, 3.716, 22.851], [5.424, 3.506, 17.417], [0.973, 3.685, 15.052], [9.991, 9.171, 14.738], [7.708, 3.214, 12.394], [5.662, 3.694, 11.788], [10.274, 7.501, 15.726], [1.192, 6.291, 13.004], [6.536, 9.788, 10.464], [6.678, 1.83, 14.665], [6.632, 0.721, 16.406], [1.586, 4.282, 18.614], [1.809, 0.782, 15.713], [4.821, 7.967, 13.145], [2.733, 9.521, 12.572], [8.226, 2.635, 14.102], [3.252, 10.186, 16.447], [1.18, 9.189, 11.873], [6.184, 6.899, 13.122], [3.3, 8.657, 15.116]]}, "structure_after_r2SCAN": {"cell_angstrom": [10.5, 10.5, 28.0], "elements": "O Si Si O O Si Si O O Si O O Si O O O O O Si O O O O O O O O O Si O O Si O O O Si Si O O O Si O O O Si O O Si O O Si Si Si O Si O O O O Si O O Si Si Si O Si Si O O O O O O Hf O Hf Hf O O O O Hf Hf O Hf O O O O O O Hf Hf O O Hf Hf O O Hf O O Hf Hf O O O O Hf Hf O O Hf O O Hf O O O O O Hf O O Hf O Hf O Hf O O O O Hf O O O Hf O O O O Hf O O O Mg Mg Al O O Mg O O O O Al Mg Al Al O", "tags": "011101000001011010001111010101010000000011110111101000111001010111011001112211222121221112221211221122122221111211211122121212111222221211221121111111111111111111", "positions_angstrom": [[0.079, 10.281, 7.5], [8.665, 3.353, 11.213], [7.136, 5.686, 10.605], [1.367, 3.757, 9.645], [1.404, 2.57, 7.296], [6.885, 3.098, 8.964], [5.028, 10.358, 6.864], [2.867, 2.865, 5.186], [10.083, 4.404, 7.52], [9.795, 4.608, 5.908], [2.537, 8.238, 8.268], [8.312, 2.86, 9.684], [1.362, 2.436, 5.675], [8.535, 8.573, 11.636], [4.111, 0.545, 10.681], [9.0, 10.304, 5.341], [7.192, 7.166, 9.959], [5.268, 10.115, 8.444], [1.043, 3.939, 8.096], [8.203, 4.44, 5.557], [8.683, 9.154, 9.022], [6.158, 5.671, 11.928], [1.831, 1.388, 10.838], [0.667, 7.599, 12.815], [4.459, 1.349, 6.561], [10.516, 10.446, 12.13], [0.972, 0.906, 5.284], [4.363, 10.41, 14.313], [0.024, 10.211, 5.863], [1.862, 5.339, 11.569], [4.045, 9.175, 6.331], [3.287, 1.666, 11.65], [6.815, 3.069, 7.34], [0.403, 8.743, 5.341], [2.076, 5.134, 7.701], [9.358, 0.05, 8.552], [3.682, 5.298, 7.923], [0.218, 3.483, 5.148], [10.279, 6.094, 5.458], [7.656, 1.917, 5.222], [5.589, 0.767, 13.619], [7.375, 7.593, 14.14], [8.564, 4.999, 11.041], [3.626, 3.288, 11.127], [0.621, 7.326, 6.082], [3.67, 5.293, 9.551], [2.6, 1.886, 13.127], [5.468, 0.379, 9.856], [4.972, 1.819, 12.543], [2.228, 7.192, 5.871], [9.97, 4.339, 15.12], [4.264, 2.882, 6.032], [7.805, 0.562, 6.086], [8.265, 0.832, 7.631], [0.27, 1.21, 11.153], [5.946, 1.918, 9.538], [6.437, 4.573, 9.585], [6.435, 10.212, 6.082], [4.238, 3.925, 7.29], [3.575, 9.046, 13.733], [4.31, 6.599, 7.17], [10.199, 5.515, 13.99], [3.308, 7.849, 6.88], [2.602, 4.443, 10.518], [1.043, 8.217, 8.772], [10.012, 0.866, 9.732], [7.058, 3.302, 5.769], [7.728, 8.702, 10.283], [0.79, 8.612, 10.218], [5.545, 3.432, 5.153], [0.199, 7.421, 7.666], [10.035, 2.615, 11.645], [9.511, 7.316, 19.154], [4.048, 3.814, 19.036], [3.837, 3.722, 21.257], [-0.045, 3.725, 22.732], [8.462, 8.826, 18.146], [8.444, 9.331, 13.467], [5.252, 5.477, 20.774], [2.723, 5.472, 20.969], [2.397, 0.221, 22.78], [3.706, 7.164, 19.194], [6.501, 1.971, 22.358], [10.152, 5.394, 18.494], [7.974, 5.472, 20.97], [6.502, 8.971, 22.358], [4.998, 7.608, 16.613], [3.969, 2.53, 16.068], [8.528, 3.685, 14.855], [7.646, 7.221, 22.782], [5.206, 3.725, 22.73], [5.25, 1.975, 20.772], [3.703, 6.514, 15.287], [1.252, 8.97, 22.359], [2.754, 9.459, 18.271], [8.712, 0.167, 19.192], [1.251, 5.471, 22.36], [3.838, 7.222, 21.259], [6.605, 2.226, 17.695], [9.961, 5.251, 16.468], [1.251, 1.971, 22.358], [-0.044, 0.225, 22.731], [8.523, 7.418, 16.629], [9.089, 3.722, 21.258], [9.088, 7.224, 21.258], [-0.045, 7.227, 22.734], [0.001, 1.976, 20.774], [6.723, 8.14, 18.488], [8.972, 0.897, 14.206], [6.728, 6.672, 16.249], [2.804, 5.389, 18.622], [2.724, 8.971, 20.97], [6.451, 5.001, 17.156], [10.005, 0.232, 15.955], [7.647, 0.221, 22.78], [9.639, 1.875, 17.02], [2.328, 2.288, 14.997], [5.519, 5.784, 14.652], [2.396, 7.219, 22.782], [2.723, 1.974, 20.969], [4.934, 10.267, 17.286], [7.973, 8.973, 20.97], [4.868, 8.625, 18.408], [2.397, 3.721, 22.783], [1.312, 6.801, 18.107], [9.087, 0.223, 21.256], [8.963, 3.85, 19.115], [8.425, 2.033, 18.495], [0.012, 9.42, 17.557], [3.837, 0.223, 21.257], [5.205, 0.226, 22.73], [0.002, 5.477, 20.775], [7.974, 1.973, 20.968], [5.205, 7.225, 22.733], [1.145, 8.588, 18.907], [0.002, 8.975, 20.774], [2.424, 5.64, 14.185], [6.667, 10.207, 13.117], [6.502, 5.471, 22.359], [5.252, 8.975, 20.775], [3.62, 5.202, 16.806], [8.04, -0.338, 16.608], [7.647, 3.721, 22.782], [5.094, 3.576, 17.386], [0.701, 3.32, 15.062], [9.883, 9.004, 14.768], [7.528, 2.937, 12.332], [5.531, 3.619, 12.038], [9.896, 7.083, 15.221], [1.16, 5.981, 13.039], [6.598, 9.869, 10.45], [6.391, 1.699, 14.706], [6.376, 0.698, 16.48], [1.219, 4.271, 18.619], [1.592, 0.631, 15.727], [4.578, 7.824, 13.332], [2.665, 9.485, 12.513], [7.956, 2.298, 14.042], [3.131, 10.102, 16.453], [1.059, 9.014, 12.004], [6.019, 6.824, 13.322], [2.896, 8.485, 15.119]]}, "run_times": ["melt and quench of 2 cells with the learned potential PET-MAD, 64 runs (162 atoms): 2,383 to 5,736 s each on 4 vCPUs (AMD EPYC, Intel Xeon).", "r²SCAN relaxation, 128 runs (162 atoms): 90 to 1,083 s each on 16 vCPUs (AMD EPYC, Intel Xeon).", "HSE06 single point, 4 runs (162 atoms): 473 to 665 s each on 16 vCPUs (AMD EPYC, Intel Xeon)."]}